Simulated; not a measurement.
{"defect": "a dangling bond on Ga, backed by two As and one O", "passivant": "Mg in place of the Ga", "place": "0.3 Å into the In₀.₅Ga₀.₅As from interface 2, the lower cation-terminated (001) face of In₀.₅Ga₀.₅As under Al₂O₃", "stack": "Al₂O₃ on cation-terminated In₀.₅Ga₀.₅As(001)", "series": ["one dangling bond's passivants (at H122, a dangling bond on Ga, backed by two As and one O) in a stack of Al₂O₃ on cation-terminated In₀.₅Ga₀.₅As(001), by the passivant", "Mg in place of the Ga on the dangling bonds in a stack of Al₂O₃ on cation-terminated In₀.₅Ga₀.₅As(001)"], "model": "The clean cell has 262 atoms and is 11.8 × 11.7 Å in the plane. It repeats 19 Å of In₀.₅Ga₀.₅As and 13 Å of amorphous Al₂O₃, with no vacuum. The cell is a periodic stack of 19 Å of In₀.₅Ga₀.₅As(001), at its own r²SCAN lattice in the plane, and 13 Å of amorphous Al₂O₃, of about 3.2 g/cm³. The alloy is ordered, with In and Ga in alternate planes that are normal to the interface. The channel's two faces have 19 In–O, 14 Ga–O and 2 Ga–H bonds. The film has just enough oxygen to close every shell. The learned potentials NEP89 and PET-MAD melted the film and cooled it over about 140 ps, with restraints that kept the faces' chosen bonds, the layers and a small dipole, and kept it from crystallising. It was chosen from several such quenches for a clean gap and a weak field in the channel, in r²SCAN. r²SCAN made and undid 12 defects in it, to let it settle, and relaxed its atoms and its period. A real interface has many local structures, and this is only one model. The disorder of so small a cell leaves a built-in field of about 0.5 V/nm in the film, in HSE06, which shifts its levels with depth.", "method": "Plane-wave PAW DFT in our DFT code, with waves that fade out about a cutoff of 510 eV and end at 561, the one k-point (¼, ¼, ¼) and 0.01 eV of Gaussian smearing. The meta-GGA r²SCAN and the screened hybrid HSE06 each relaxed all the atoms, at a fixed lattice. The learned potential PET-MAD, which knows no charge, relaxed 11 starts of the bare defect and 16 with the passivant, and proposed their forms. Rough neutral single points, and then the relaxed states' orbitals, suggested which charges could be stable with the Fermi level between about -1.6 and 2.5 eV on HSE06's scale below. No charge past ±4 was tried, nor past ±2 in a cell that differs from the clean one only by an O atom or an added H. r²SCAN relaxed the likeliest forms, and any that were built by rule, with the charge +1, 0 or −1 when bare and 0 with the passivant. HSE06 relaxed the lowest of them, and further starts. Each charge's lowest state was then solved again with a free spin and a search for lower electronic states. A charge counts only if it stays at the defect, and its periodic images are removed by this study's own solution of Komsa and Pasquarello's model for layered dielectrics. The single points are only of the charges that HSE06 holds. So small a cell can't show a shallow level. A layer's band edges are calculated apart, in the same functional on a k-mesh, and lined up by the potential at its inner atoms. They are the bulk material's, and lack a thin layer's confinement, though a monolayer's are those of the lone sheet. A crystal's have r²SCAN's shift from spin–orbit coupling, which nothing else has, and a glass's lie in the tails of its bands. No energy has vibrations or temperature.", "known_errors": "Against 10 measured activation energies of H₂'s reaction with dangling bonds and of the H's loss, with zero-point terms, HSE06 was 0.35 eV off on average (16% of their size). That missed our marks, but beat predicting no change between like cases. The others' mean misses were: HISS 0.36 eV (17%), r²SCAN 0.39 eV (18%). At the Si and Ge of a channel, its barriers counted from H₂ in the gas were on average 0.33 eV too low (21%), and its energies to free an H atom 0.48 eV too high (18%). Some of the measured barriers count from H₂ dissolved in the oxide, which could move that first error by 0.1 eV (6%) either way. Those are all in Si, SiGe, SiC or SiO₂, and no other material's, passivant's or step's energy was checked. r²SCAN's anharmonic X–H stretches were on average 2.6% from 12 measured ones, some of them on free surfaces. That failed our check, as it did no better between like cases than predicting no change. Against 10 measured levels of dangling bonds at Si and SiC under SiO₂, HSE06 was 0.58 eV off on average (28% of the gap). That failed our check, as it did no better between like cases than predicting no change. On Si its +1/0 levels were on average 0.31 eV too low (28%), and its 0/−1 levels 0.13 eV too high (12%). On SiC those of a C adatom over a second-layer C, which may not be the measured centre, were 2.01 eV too high (62%). Against 46 measured levels of main-group defects in bulk crystals, placed in the middle of such stacks' channels, HSE06 gave a value for 43, and was 0.13 eV off on average (7% of the gap). That missed our marks, but beat predicting no change between like cases. Against 24 measured levels of transition metals placed likewise, HSE06 was 0.18 eV off on average (13% of the gap). That passed our check. Against 9 measured levels in insulators, which are less surely assigned, HSE06 gave a value for 7, and was 0.54 eV off on average (8% of the insulator's calculated gap), mostly too low. That missed our marks, but beat predicting no change between like cases. Against 36 measured valence offsets at insulators, HSE06 was 0.73 eV off on average (36% of their size), mostly too low. That missed our marks, but beat predicting no change between like cases. HSE06's isotropic hyperfine couplings were a median of 22% from 9 measured ones. That missed our marks, but beat predicting no change between like cases. This stack's HSE06 barrier for holes from In₀.₅Ga₀.₅As into amorphous Al₂O₃, as a mean over its interfaces, is 0.50 eV (19%) under one laboratory's measurement. This stack's HSE06 barrier for electrons from the valence edge of In₀.₅Ga₀.₅As into amorphous Al₂O₃, as a mean over its interfaces, is 0.08 eV (2%) under the median of 2 laboratories' measurements. A 4×4 k-mesh moved r²SCAN's formation energies of seven defects by up to 0.03 eV (about 1%) in a stack on Si that is 12 Å wide, and a Si vacancy's by 0.18 eV (about 5%) in one of 11 Å. The search for forms had one round unless the method says two, and it can miss a lower one, above all in a glass. After one round, a harder search put some charge over 0.1 eV lower in r²SCAN in 18 of 70 random defects, by 0.55 eV on average (19% of those formation energies) and up to 1.3. After two, a third round did so in 8 of 50 others, by 0.47 eV on average (23% of those formation energies) and up to 1.0. A state with fewer than two unpaired electrons had our DFT code's light search for lower electronic states, and its standard one lowered none of 180 such states. In 139 defects, VASP's r²SCAN levels on the same structures differed by 0.02 eV on average (0.8% of the first layer's HSE06 gap). In 73 cases drawn at random, a wider search from another seed found a passivated form over 0.1 eV lower in r²SCAN for 21, by up to 3.44 eV (74% of its binding energy). In 69 cases, VASP's r²SCAN binding energy on the same structures differed by 0.03 eV on average (0.5%).", "notes": ["Where a charge has rebonded, that goes into its binding and reaction energies too.", "Bare: In charge −1 it lies 0.8 Å into the amorphous Al₂O₃ from interface 2, the lower cation-terminated (001) face of In₀.₅Ga₀.₅As under Al₂O₃.", "Bare: At a level outside the gap of In₀.₅Ga₀.₅As, one of the two charges would in time give its carrier to those bands. It stays at the defect here, since this thin cell's gap is wider or its own atoms hold it.", "With the passivant: In HSE06's charge 0 every held start rebonded, so that the defect left the site at which it was made, or spread into the glass.", "With the passivant: No other charge was run, as no form had an orbital at the defect that could take one in that range. This cell can't show a shallow level."], "conventions": "Edges, levels and orbitals count from each functional's own valence edge of In₀.₅Ga₀.₅As, where that layer comes nearest to the bare defect. A built-in field makes that edge vary with depth, which moves any energy that changes the charge. A binding energy is what it takes to remove the passivant, and a reaction energy is negative where passivation gives energy off. A solid element has its r²SCAN structure, a dense k-mesh, and no spin unless it's Cr, Mn, Fe, Co or Ni. A hybrid's energy for a metal is a doubtful zero, as the program often warned there of an unstable state, and its search lowered Co and Ni by 0.1 to 0.3 eV an atom. An energy at an edge or at mid-gap has the Fermi level there in In₀.₅Ga₀.₅As, and each defect in its lowest held charge. Atoms keep their numbers in the clean stack, added ones follow those, and z runs across the layers. Each near atom is at its periodic image nearest the defect, so a bond may cross the cell's edge. An IAO charge is an atom's charge in our DFT code's intrinsic atomic orbitals.", "band_edges_eV": {"HSE06": {"In₀.₅Ga₀.₅As": {"valence": 0.0, "conduction": 0.52}, "amorphous Al₂O₃": {"valence": -1.93, "conduction": 3.51}}, "HISS": {"In₀.₅Ga₀.₅As": {"valence": 0.0, "conduction": 0.84}, "amorphous Al₂O₃": {"valence": -2.41, "conduction": 4.09}}, "TASK": {"In₀.₅Ga₀.₅As": {"valence": 0.0, "conduction": 0.83}, "amorphous Al₂O₃": {"valence": -1.45, "conduction": 4.66}}, "r²SCAN": {"In₀.₅Ga₀.₅As": {"valence": 0.0, "conduction": 0.19}, "amorphous Al₂O₃": {"valence": -1.32, "conduction": 3.05}}, "G₀W₀ from HSE06, in the bulk crystal, on HSE06's scale, with no like correction to the defect's levels": {"known_error": "G₀W₀'s edges aren't shown to be better than the hybrids'. It has no vertex terms or vibrations, its gap of Si is 1.41 eV, or 26% over the 1.12 measured at room temperature, and a start from r²SCAN made seven crystals' gaps 6 to 15% narrower.", "In₀.₅Ga₀.₅As": {"valence": -0.53, "conduction": 0.14}}}, "reaction_energy_at_mid-gap_eV": {"exchanging atoms with hcp Mg and α-Ga": {"HSE06": -1.33, "HISS": -1.5, "r²SCAN": -1.48}}, "effect on the gap of In₀.₅Ga₀.₅As": {"bare, it has the charge +1 across the gap, as a fixed charge or an ionised donor; with the passivant, it is neutral across the gap": ["HSE06", "HISS", "r²SCAN"]}, "lowest_held_charges_as_the_Fermi_level_rises_through_that_gap": {"bare": {"HSE06": ["+1"], "HISS": ["+1"], "TASK": ["+1"], "r²SCAN": ["+1"]}, "passivated": {"HSE06": ["0"], "HISS": ["0"], "r²SCAN": ["0"]}}, "charge_transition_levels_eV": {"bare": {"+1/0, which are never the lowest together in HSE06": {"HSE06": 1.17, "HISS": 1.4, "TASK": 1.05, "r²SCAN": 0.87}, "+1/−1": {"HSE06": 1.04, "HISS": 1.29, "TASK": 1.03, "r²SCAN": 0.78}, "0/−1, which are never the lowest together in HSE06": {"HSE06": 0.91, "HISS": 1.18, "TASK": 1.01, "r²SCAN": 0.69}}, "passivated": "No deep level was found."}, "agreement_of_the_functionals": {"all_give_the_reaction_with_the_elements_one_sign": true, "all_give_one_effect_on_the_gap": true}, "bare_at_mid-gap_in_HSE06": [{"charge": "+1", "net_spin_moment_mu_B": 0, "atoms": [{"atom": "Ga2", "bonds_angstrom": {"O118": 1.803, "As9": 2.421, "As10": 2.498}, "bond_angles_degrees": [106.8, 119.2, 129.4], "iao_charge": 0.62, "iao_charge_in_the_clean_stack": 0.48}], "largest_move_of_a_host_atom_angstrom": {"within 5 Å": 0.54, "beyond": 0.13}, "included_correction_for_periodic_images_eV": 0.05}], "passivated_in_HSE06": [{"charge": "0", "net_spin_moment_mu_B": 0, "atoms": [{"atom": "Mg263", "bonds_angstrom": {"O118": 1.941, "O121": 2.095, "As9": 2.633, "As10": 2.764}, "bond_angles_degrees": [83.2, 84.3, 96.8, 106.9, 121.3, 153.3], "iao_charge": 1.55}, {"atom": "In1", "bonds_angstrom": {"O119": 2.091, "O251": 2.133, "As9": 2.613, "As16": 2.639}, "bond_angles_degrees": [84.1, 103.8, 104.1, 106.5, 107.2, 144.0], "iao_charge": 0.82, "iao_charge_in_the_clean_stack": 0.89}, {"atom": "O121", "bonds_angstrom": {"Al258": 1.803, "Al197": 1.804, "Mg263": 2.095}, "bond_angles_degrees": [86.0, 113.0, 131.4], "iao_charge": -1.01, "iao_charge_in_the_clean_stack": -0.89}], "new_bonds_angstrom": {"In3–O118": 2.26, "As9–Mg263": 2.63, "As10–Mg263": 2.76, "O118–Mg263": 1.94, "O121–Mg263": 2.09}, "broken_bonds_angstrom": {"In1–O121": 2.93}, "largest_move_of_a_host_atom_angstrom": {"within 5 Å": 0.5, "beyond": 0.25}, "included_correction_for_periodic_images_eV": 0.0, "near_atoms_angstrom": {"Mg263": [0.0, 0.0, 0.0], "O118": [-1.61, 1.0, -0.41], "O121": [-0.8, -1.39, -1.35], "As9": [-0.65, -1.79, 1.82], "Al197": [-2.25, -0.31, -1.4], "As10": [2.08, 1.16, 1.4], "O249": [0.45, -0.03, -3.18], "Al258": [0.36, -1.88, -2.63], "In17": [-2.3, -0.29, 3.16], "In3": [-2.65, 2.9, 0.21], "O262": [2.2, -1.76, -2.84], "In1": [-1.99, -3.47, 0.34], "O126": [-3.73, -1.24, -0.83], "O227": [-2.92, 0.61, -2.78], "Ga20": [0.79, 2.56, 3.1], "Al142": [2.18, -0.23, -3.67], "O183": [-0.78, 2.55, -3.43], "O251": [-2.72, -3.83, -1.64], "O119": [-0.61, -4.97, -0.12], "As16": [-3.73, -4.54, 2.01]}}], "run_times": ["r²SCAN relaxation in our DFT code, 9 runs (261 to 262 atoms): 120 to 683 s each on 16 vCPUs (AMD EPYC).", "search of the defect's forms with the learned potential PET-MAD, 2 runs (261 atoms): 159 to 204 s each on 16 vCPUs (AMD EPYC, Intel Xeon).", "r²SCAN single point with a search for lower states in our DFT code, 4 runs (261 to 262 atoms): 112 to 195 s each on 32 vCPUs (AMD EPYC).", "r²SCAN rough single points on the proposed forms in our DFT code, 2 runs (261 atoms): 104 to 182 s each on 16 vCPUs (AMD EPYC, Intel Xeon).", "HSE06 relaxation in our DFT code (262 atoms): 330 s on 32 vCPUs (AMD EPYC).", "HSE06 single point with a search for lower states in our DFT code, 4 runs (261 to 262 atoms): 53 to 74 s each on one H200.", "HSE06 relaxation in our DFT code, 4 runs (261 atoms): 25 to 47 s each on one H200.", "HISS single point with a search for lower states in our DFT code, 3 runs (261 atoms): 65 to 90 s each on one H200.", "HISS single point with a search for lower states in our DFT code, 2 runs (261 to 262 atoms): 70 to 74 s each on one H100.", "TASK single point with a search for lower states in our DFT code, 4 runs (261 to 262 atoms): 115 to 219 s each on 32 vCPUs (AMD EPYC).", "r²SCAN relaxation in our DFT code, 2 runs (261 to 262 atoms): 15 s each on one H100.", "r²SCAN single point with a search for lower states in our DFT code (261 atoms): 16 s on one H100.", "HSE06 relaxation in our DFT code (261 atoms): 23 s on one H100.", "HSE06 single point with a search for lower states in our DFT code (261 atoms): 56 s on one H100."]}